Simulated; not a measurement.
{"formula": "YFeGa", "space_group": "C2/m", "property": "magnetocrystalline anisotropy and orbital moments", "method": {"name": "r²SCAN with spin–orbit coupling, in the projected form, by second variation, summed by tetrahedra", "program": "dft", "known_error": "On 20 ferromagnetic metals in our tests, given their measured structures and orders, it had the measured easy direction for 16 and the anisotropy constant within a factor of two for 10, but another order can reverse its sign. r²SCAN has no unique form for spins that can tilt. On 60 random magnets with small cells, in the DFT code but with smearing, older PAW data and coarser k-meshes, the spin–orbit part in its multicollinear form, which we trust less, differed from the projected form's by a median of 21%, and had the other sign for 6. In the projected form, second variation came within 10% of self-consistent runs for 56 of the 58 of those that had both."}, "notes": ["These values belong to the calculated collinear order, which may well not be the real one, and another order would have others.", "The anisotropy field is 2K/M, the magnetic hardness is √(K/μ₀M²), and the bound on the energy product is for a coercivity as large as that field.", "The anisotropy is for 0 K, and includes the dipolar energy. We haven't tested the orbital moments against measurements.", "The remaining notes are on the crystal's structure and ground state.", "r²SCAN puts the magnetic metals Cr, Fe and Co too low in energy beside many of their compounds, so one that has been made can seem unstable, most of all where that element is among its competing phases.", "r²SCAN can give a metal moments that are too large, or that the real one lacks, and can choose the wrong order."], "caution": "The crystal's structure or ground state is in some doubt; see the notes after the results.", "values": {"anisotropy_constant_MJ_per_m3": 0.4, "anisotropy_energy_meV_per_magnetic_atom": 0.14, "easy_axis": "[−0.08 0 1]", "hard_axis": "b", "direction_is_clear_of_the_k_point_error": true, "anisotropy_field_T": 2.7, "magnetic_hardness_parameter": 1.94, "bound_on_the_energy_product_kJ_per_m3": 26, "spin_magnetisation_T": 0.36, "orbital_moments_μB": {"spins along [−0.08 0 1]": {"Y": -0.006, "Fe": 0.052, "Ga": -0.002}, "spins along [1 0 0.82]": {"Y": -0.005, "Fe": 0.048, "Ga": 0.001}}}, "structure": {"cell": {"a": 11.478, "b": 4.057, "c": 5.121, "beta": 102.12}, "sites": [["Y", "4i", 0.1169, 0, 0.3209], ["Fe", "4i", 0.2117, 0, 0.8841], ["Ga", "4i", 0.4109, 0, 0.1943]], "relaxed_in": "r²SCAN", "starting_structure": "a calculated one from the Alexandria database"}, "ground_state": {"method": "r²SCAN", "program": "dft", "energy_above_hull_meV_per_atom": 243, "magnetic_order": "ferromagnetic", "kind_of_order_is_decided_in_this_method": false}, "notes_on_the_results": {"notes": ["Spin–orbit coupling is added to the collinear state by second variation. In r²SCAN the spin moments within atomic spheres are Y −0.14, Fe 2.28, Ga −0.04 μB.", "The easiest direction is [−0.08 0 1]. Spins along [1 0 0.82] cost 0.144 meV per magnetic atom more, and along b, the hardest, 0.214. The barrier between the first two is K = 0.396 MJ/m³, to within about 0.013 from the k-points and how they are summed.", "In meV per magnetic atom, the energy along [1 0 0.82] less that along [−0.08 0 1] is made of +0.140 from spin–orbit coupling in second variation with smearing, +0.006 from removing the smearing and −0.002 from the dipolar fields between the atoms (without a sample's shape). Half the change in each element's spin–orbit energy is Y +0.070, Fe +0.075, Ga −0.005. That splits what two elements cause together equally between them, and would add up to the first part if second order were exact.", "Orbital moments are means over a site's atoms, projected on orthogonalised (Löwdin) atomic orbitals, in second variation, and positive where parallel to the atom's spin.", "The dipolar part is summed over the spin density of the run without spin–orbit coupling. It leaves out each atom's field on itself, taking an atom to be all the points that lie nearest to it. With touching spheres as the atoms, it would be −0.005 meV per magnetic atom, in place of −0.002.", "In its projected form, r²SCAN sees the spin density only along the direction that is being tested, so a tilt of the spins away from that direction has no exchange field.", "The finest k-mesh has 3,072 points. The directions' energies are summed on it by tetrahedra, which have no smearing but converge more slowly with the k-mesh. The density, the spin and orbital moments and the elements' shares have a Gaussian smearing of 0.1 eV. The PAW data and the cutoff, of 561 eV, are the defaults of the DFT code.", "The remaining notes are on the crystal's structure and ground state.", "Another structure of this formula, one built by analogy with a form of YNiGa, in space group Pnma, lies 63 meV per atom below the crystal.", "The magnetic order is undecided, since the lowest states are too close to rank with confidence."]}, "run_times": {"this_property": ["r²SCAN single point (6 atoms, 384 k-points, spin-polarised): 26 s on 4 vCPUs (Intel Xeon).", "NumPy and SciPy, dipolar sum over the spin density: 4 s on 4 vCPUs (Intel Xeon).", "r²SCAN single point with force-theorem magnetic anisotropy, continued from the converged state (6 atoms, 384 k-points, 3,072-point k-mesh for the non-self-consistent bands, spin-polarised): 3.9 min on 4 vCPUs (Intel Xeon).", "Together these used 18 vCPU-minutes."]}}